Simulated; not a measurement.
{"formula": "Cs2RbIrBr6", "space_group": "Fm-3m", "property": "band gap", "method": {"name": "HSE06, without phonons or spin–orbit coupling, but for the values that name the coupling", "program": "dft", "known_error": "In our tests on nine compounds of Pd, Pt or Ir without moments, none an oxide, fluoride or chloride, HSE06 missed the measured gap by 0.3 eV on average, either way."}, "notes": ["If this gap lies between the filled and the empty d levels of Ir, excitations within that shell can absorb light far below it.", "The change that spin–orbit coupling makes to the gap is from HSE06 made self-consistent with it."], "structure": {"cell": {"a": 11.262}, "sites": [["Cs", "8c", 0.25, 0.25, 0.25], ["Rb", "4a", 0, 0, 0], ["Ir", "4b", 0.5, 0.5, 0.5], ["Br", "24e", 0.2791, 0, 0]], "relaxed_in": "r²SCAN+rVV10", "starting_structure": "a calculated one from the Alexandria database"}, "values": {"band_gap_eV": 3.15, "gap_type": "direct", "valence_top_at": "X", "conduction_bottom_at": "X", "least_direct_gap_eV": 3.15, "band_gap_with_spin_orbit_eV": 2.92, "least_direct_gap_with_spin_orbit_eV": 2.92}, "ground_state": {"method": "r²SCAN+rVV10", "program": "dft", "energy_above_hull_meV_per_atom": 34, "band_gap_eV": 2.09, "band_gap_with_spin_orbit_eV": 1.85, "magnetic_order": "none"}, "run_times": {"this_property": ["HSE06 single point with band energies (10 atoms, 3×3×3 k-mesh, bands at 3 k-points): 16 s on 16 vCPUs (Intel Xeon).", "HSE06 single point (10 atoms, 16 k-points): 8 s on 16 vCPUs (Intel Xeon).", "HSE06+SOC single point (10 atoms, 16 k-points): 47 s on 16 vCPUs (Intel Xeon).", "Together these used 19 vCPU-minutes."]}}